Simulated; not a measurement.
{"formula": "TaV2PtN", "space_group": "P4/mmm", "property": "optical response and colour of a metal", "method": {"name": "r²SCAN", "program": "dft", "known_error": "In our tests on 21 metals, its reflectance near 633 nm missed the measured one by 4 percentage points in the median, but by 19 to 28 in copper, TiN and AuAl₂, and in an earlier test by 38 in VN."}, "notes": ["The spectrum is that of independent particles, without local fields or spin–orbit coupling. The free electrons' damping isn't calculated, but taken as 0.1 eV. The transitions between bands are smeared by 0.1 eV, and their lifetimes, which would smooth peaks and dips, are left out.", "A reflectance is a flat surface's at normal incidence, and the colour is that of its mirror reflection in daylight. They and ε are means over polarisations. The film is free-standing and has that mean ε, and the sunlight is AM1.5G. The sphere is far smaller than the wavelength, and a value for a range is a mean over photon energy.", "These are the figures of the magnetic order that is given, and can change much with that order. The plasma energy and colour can be far off if the moments are false. Its magnetic order, with its orbitals, has less symmetry than the structure, and so adds to any difference between polarisations. Domains, or warmth, would average that part out.", "The lowest plasmon is taken as the first energy at which ε₁ rises through zero with an ε₂ under 2, or under 5 if that zero is sharp. The strongest peak of energy loss can lie far higher. Over 8 eV ε₁ often grazes zero, so the plasmon can be many eV wide, and another zero could have counted. Its energy hasn't been tested against measurement.", "The remaining notes are on the crystal's structure and ground state.", "r²SCAN can give a metal moments that are too large, or that the real one lacks, and can choose the wrong order."], "caution": "The crystal's structure or ground state is in some doubt; see the notes after the results.", "values": {"unscreened_plasma_energy_of_free_electrons_eV": 3.69, "polarisation_of_plasmon_and_onset": "across c", "lowest_plasmon_eV": 14.02, "interband_onset_eV": null, "reflectance_percent": {"450 nm": 54, "550 nm": 55, "633 nm": 53, "650 nm": 53}, "permittivity_at_633_nm": {"ε1": 8.4, "ε2": 25}, "interband_ε2": {"0.5 eV": 32, "0.75 eV": 27, "1 eV": 29, "1.25 eV": 31, "1.5 eV": 28, "2 eV": 25, "3 eV": 15, "5 eV": 9.3}, "colour_CIELAB": {"L*": 79, "a*": -1, "b*": 0, "C*": 1}, "sunlight_absorbed_by_an_opaque_piece_percent": 45, "daylight_through_a_10_nm_film_percent": 17, "width_of_hyperbolic_range_eV": null, "absorption_of_a_small_sphere_in_water_um2_per_um3": {"400 to 700 nm": 12, "700 to 1350 nm": 4.2}, "mean_interband_ε2_from_800_to_2500_nm": 30}, "structure": {"cell": {"a": 3.97, "c": 4.201}, "sites": [["Ta", "1a", 0, 0, 0], ["V", "2e", 0, 0.5, 0.5], ["Pt", "1c", 0.5, 0.5, 0], ["N", "1b", 0, 0, 0.5]], "relaxed_in": "r²SCAN", "starting_structure": "a calculated one from the Alexandria database"}, "ground_state": {"method": "r²SCAN", "program": "dft", "energy_above_hull_meV_per_atom": 0, "magnetic_order": "antiferromagnetic"}, "notes_on_the_results": {"notes": ["The free electrons' plasma energy is 3.69 eV (4.0 across c and 3.0 along c). The plasmon is given for light polarised across c, where the crystal conducts best. That polarisation's ε₁ first rises through zero at 0.76 eV, but with an ε₂ of 30 that is too damped to count as a plasmon. The lowest zero that is sharp, or has little loss, is the plasmon at 14.02 eV.", "Up to 8 eV, the mean ε₂ of the transitions between bands has local peaks of 33 at 0.6 eV and 31 at 1.2 eV. For light polarised across c, the ε₂ of the transitions between bands is already over 1 at 0.3 eV, the lowest energy that is looked at, so no onset is given. A clear window, in which it stays under 1 just above the plasmon, is looked for only where the plasmon lies under 5 eV.", "At 633 nm, depending on the polarisation, the reflectance runs from 49 to 56%, a contrast of 7 points.", "The absorption of a small sphere of it in water has no strong, clear peak between 0.5 and 5 eV, but rises to 54 μm² per μm³ by 5 eV. The sphere's plasmon needs ε₁ near −3.5 and a small ε₂.", "From 5.34 eV to 6.25 eV, ε₁ is negative for one polarisation and positive for another, and that is the widest of several such stretches. But to count as hyperbolic it has to be larger in size than ε₂ in both, and no such range is 0.05 eV wide. Within that stretch it comes nearest at 5.85 eV, where ε is −0.49 + 9.6i across c and 0.67 + 9.0i along c.", "The order of its spins splits polarisations that the structure makes alike, so its contrast between polarisations and any hyperbolic range may owe something to that order, and aren't given as values.", "The remaining notes are on the crystal's structure and ground state.", "In its magnetic order, a distortion strains the crystal by up to 0.6%, which is averaged out in the structure that is given."]}, "run_times": {"this_property": ["r²SCAN single point with independent-particle optics (10 atoms, 686 k-points, 146 bands, k·p interpolation between the k-points, spin-polarised): 92 s on 16 vCPUs (AMD EPYC)."]}}